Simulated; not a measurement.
{"formula": "Cs2KCoCl6", "space_group": "Immm", "property": "magnetic ground state among collinear orders", "method": {"name": "r²SCAN+U+rVV10 (U = 2.3 eV on Co)", "program": "dft", "known_error": "On oxides and halides with a U in our tests, it told rightly whether a magnet has a net moment or is an antiferromagnet in 158 of 184, missed measured ordered moments by 0.3 μB on average, and gave an order to 10 of 11 that really have none."}, "notes": ["The moments are spins alone, and a site's is that within a sphere whose radius is about 0.4 of its atom's shortest bond.", "A label such as Cl1 counts that element's sites, in the structure's order.", "In our tests on five chlorides and bromides, the gap in r²SCAN with a U was up to 1.5 eV too narrow.", "With a U, an order of the d orbitals can distort a crystal far more than it really does."], "caution": "Some of these results are doubtful; see the notes after them.", "structure": {"cell": {"a": 7.448, "b": 7.493, "c": 10.633}, "sites": [["Cs", "4i", 0, 0, 0.2503], ["K", "2b", 0, 0.5, 0.5], ["Co", "2d", 0.5, 0, 0.5], ["Cl", "4j", 0.5, 0, 0.2754], ["Cl", "8n", 0.2223, 0.2764, 0]], "relaxed_in": "r²SCAN+U+rVV10 (U = 2.3 eV on Co)", "starting_structure": "a calculated one from the Alexandria database"}, "values": {"magnetic_order": "antiferromagnetic", "kind_of_order_is_decided_in_this_method": true, "net_moment_μB_per_formula_unit": 0.0, "site_moments_μB": {"Co": [2.99, -2.99], "Cl1": [0.1, -0.1], "Cl2": [0.12, -0.12]}, "list_of_orders": [{"order": "the ground state's order (spins opposed in half of the Co–Co pairs at 7.49 Å)", "energy_meV_per_magnetic_atom": -3.4}, {"order": "spins opposed in 2/3 of the Co–Co pairs at 7.49 Å", "energy_meV_per_magnetic_atom": -1.8}, {"order": "parallel spins", "energy_meV_per_magnetic_atom": 0}]}, "ground_state": {"method": "r²SCAN+U+rVV10", "program": "dft", "energy_above_hull_meV_per_atom": 44}, "notes_on_the_results": {"notes": ["By their coarse meshes of k-points, the list's energies can be several meV off.", "The crystal's structure is within 0.1 Å of space group Fm-3m.", "The crystal's relaxation began in space group Fm-3m with 10 atoms in the primitive cell, and didn't keep that symmetry.", "Spins are opposed in all of the Co–Co pairs at 7.45 Å and in 2/5 at 7.49 Å. The spins form alternating (1 0 −1) layers, 6.1 Å apart. In the usual cubic axes of the undistorted crystal, they are (111) layers.", "This is the lowest state found from seven collinear starts. The list's distances and energies, per Co, are from rougher runs with fewer k-points, on one structure close to the final one. With the two compared states relaxed and with the full k-points, this state lies 3.4 meV per Co below parallel spins.", "The electrons with a U may settle in several states, and this is the lowest that a search found in this cell. The orbitals with a U have less symmetry than the starting structure, and the atoms were free to follow."]}}